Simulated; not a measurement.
{"formula": "Pd2Ge", "space_group": "P-62m", "property": "pair of antisites", "of": {"defect": "Ge and Pd on each other's sites", "charge": 0}, "method": {"name": "r²SCAN supercell, relaxed in a fixed cell", "program": "dft", "known_error": "It wasn't checked against measurement; in seven tests a larger cell changed it by up to 0.34 eV, and may change it by more where the two atoms aren't neighbours or leave their sites."}, "notes": ["An element's sites are numbered in the order in which the structure lists them."], "caution": "The crystal's structure or ground state is in some doubt; see the notes after the results.", "structure": {"cell": {"a": 6.671, "c": 3.514}, "sites": [["Pd", "3f", 0.3931, 0, 0], ["Pd", "3g", 0.733, 0, 0.5], ["Ge", "1a", 0, 0, 0], ["Ge", "2d", "1/3", "2/3", 0.5]], "relaxed_in": "r²SCAN", "starting_structure": "a calculated one from the Materials Project"}, "values": {"energy_to_exchange_two_nearby_atoms_eV": null}, "ground_state": {"method": "r²SCAN", "program": "dft", "energy_above_hull_meV_per_atom": 0, "magnetic_order": "none"}, "notes_on_the_results": {"notes": ["Its energy isn't settled. Of the 6 atoms over 5.2 Å away, it moves 2 by more than the 0.5 Å that is allowed. The largest such move is Ge's 1.75 Å, so the supercell may be too small for it, or the crystal unstable. In a supercell of 54 atoms that repeats every 9.7 Å, the calculation gave 1.71 eV for the exchange of Ge2–Pd1 (4.98 Å). A lone swap's energy in this crystal may be very different, so nothing here counts as a value. A learned potential (PET-OMat) gave DFT its first guess.", "The remaining notes are on the crystal's structure and ground state.", "Learned potentials relaxed some other structures of this formula and put them higher, and DFT didn't calculate them, so one may still be lower."]}, "run_times": {"this_property": ["The learned potential PET-OMat, relaxations of a supercell with an antisite pair, 2 runs (54 atoms): 43 s (4 defect positions) and 56 s (2 defect positions) on 16 vCPUs (AMD EPYC).", "r²SCAN relaxation in a fixed cell, 8 runs (54 atoms, 3×3×3 k-mesh): from 70 s (5 steps) to 4.5 min (13 steps) on 16 vCPUs (AMD EPYC), summing to 20 min.", "r²SCAN single point, 15 runs: from 47 s (9 atoms, 1,050 k-points) to 15 min (54 atoms, 175 k-points) on 16 vCPUs (AMD EPYC), summing to 45 min.", "r²SCAN single point (9 atoms, 162 k-points): 12 s on 4 vCPUs (AMD EPYC).", "Together these used 18 vCPU-hours.", "Its runs, timed or not, include those on the perfect crystal."]}}